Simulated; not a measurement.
{"formula": "Ba2ZnSe2F2", "space_group": "P-4m2", "property": "large polarons", "method": {"name": "r²SCAN, by Fröhlich's model and Feynman's solution of it, from the band masses, the Born charges and the vibrations at Γ", "program": "dft", "known_error": "In our tests on six simple semiconductors and halides, the electrons' coupling lay within 20% of the value that follows from measurements in five (listed by Devreese, arXiv:cond-mat/0004497) and was half of it in CuCl (whose measured phonon we took from memory), and holes, edges of d or f bands and compounds of Pb, Bi or Po weren't tested."}, "notes": ["Spin–orbit coupling is left out. Where an edge is made of the levels of Se, other than s levels, it can change that carrier's mass severalfold, and the other values change with the mass.", "Masses are in electron masses, at the polar phonons' energy from each band edge, and α is the Fröhlich coupling. The model leaves out short-range forces, which can trap a carrier whatever its α.", "The remaining notes are on the crystal's structure and ground state.", "The gap in r²SCAN is typically 20 to 30% too narrow, by our tests."], "values": {"electron_frohlich_coupling": 1.73, "electron_polaron_binding_meV": 52, "electron_polaron_mass_m_e": 0.46, "hole_frohlich_coupling": 4.42, "hole_polaron_binding_meV": 139, "hole_polaron_mass_m_e": null, "mean_longitudinal_polar_phonon_meV": 29}, "structure": {"cell": {"a": 4.223, "c": 9.198}, "sites": [["Ba", "2g", 0, 0.5, 0.3296], ["Zn", "1a", 0, 0, 0], ["Se", "2g", 0, 0.5, 0.8485], ["F", "1c", 0.5, 0.5, 0.5], ["F", "1d", 0, 0, 0.5]], "relaxed_in": "r²SCAN", "starting_structure": "a calculated one from the Open Quantum Materials Database"}, "ground_state": {"method": "r²SCAN", "program": "dft", "energy_above_hull_meV_per_atom": 20, "magnetic_order": "none"}, "notes_on_the_results": {"notes": ["ε∞ is 4.57 and ε₀ is 11.7, and 1/ε∞ − 1/ε₀, as a mean over directions, is 0.134. The longitudinal polar modes that screen most lie between 14 and 42 meV. One mean stands for them only roughly.", "Electrons, at Γ: the conductivity mass is 0.33, and α uses ⟨√m⟩² = 0.34. Summed over the polar modes, α is 1.73, and with a mean phonon of 29 meV the length √(ħ/2mω) is 19.6 Å. The polaron is bound by 52.0 meV, and its mass is 0.46.", "Holes, at Γ: the conductivity mass is 1.6, and α uses ⟨√m⟩² = 2.1, over 2 bands. Summed over the polar modes, α is 4.42, and with a mean phonon of 30 meV the length √(ħ/2mω) is 7.9 Å. The polaron is bound by 139 meV, and its mass is 8.0. With the band's anisotropy, the coupling adds to the polaron's mass, to first order, as α = 5.85 would in a round band. The bands' mixing, which is left out, would make the polaron heavier. By direction and band, the masses run from about 0.36 to 100 or more, so one mass stands for them only roughly. The polaron's mass counts as no value, since at so strong a coupling it rises steeply with any error in α, and the carrier may trap itself. The conductivity mass and the polaron's mass are unsure, since they depend on how the band is interpolated and averaged between the calculated directions.", "Each band within 0.12 eV of an edge is calculated out to 0.4 Å⁻¹ from it, and interpolated smoothly between the calculated directions. The conductivity mass is from the carriers' mean squared speed in those bands, by Boltzmann's weights. Their kT is set to two fifths of the phonons' energy, so that a parabolic band's current would be carried at that energy.", "For the coupling and the range of masses, a band is taken as a parabola in each direction, which understates α and the polaron's mass where it flattens further out. Where it doesn't reach the phonons' energy, the parabola is fitted where it comes nearest to that, and is rough. In the coupling, a split-off band counts by its Boltzmann factor at 300 K, or is left out if it's over 0.04 eV away and flat in some direction. A polaron's mass is the conductivity mass times the factor that Feynman's whole solution gives for the ellipsoid that best fits its band."]}, "run_times": {"this_property": ["r²SCAN DFPT Γ-point phonons, permittivity and Born charges with their ground state (7 atoms, 100 k-points, further k-points of its own for the field's response): 41 s on 16 vCPUs (Intel Xeon).", "r²SCAN single point with band energies (7 atoms, 64 k-points, bands at 49 k-points): 12 s on 4 vCPUs (AMD EPYC).", "Together these used 12 vCPU-minutes."]}}